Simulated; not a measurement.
{"series": "Substitutes for Si, and its vacancy, at the 30° Shockley partial in Si", "what_changes": "the defect", "about": "These values are gathered from the members' own records, and the series may have further members that aren't given here. A pair of members is compared in the methods that have both. The methods disagree on it if two put it in opposite orders, each by more than any stated margin, and it's otherwise too close to tell if one is within that margin. Signs are counted likewise. A percentage is null where the mean size is within the margin. Agreement between methods doesn't show that they're right.", "quantities": [{"quantity": "the binding energy at the best place found, with the Fermi level at mid-gap unless a note says otherwise, in eV (positive for attraction)", "methods_and_checks": ["Plane-wave PAW DFT, on periodic arrays of dislocations 1 to 4 nm apart. r²SCAN relaxed the structures, and the other methods are single points. This kind of calculation missed its small check against measurements. In Si, r²SCAN binds neutral O 44% and neutral B 90% more strongly than measured, and neutral Au 53% more weakly, though measurements average over sites. A weaker check of sites, mostly against images of nitride alloys, passed with 9 of 10: in eight cases in GaN, AlN and diamond (four from one experiment) r²SCAN puts the solute on the observed side of the core, as its size alone would, and in GaN it picks the dislocation that gathers more Al, but not the one that gathers more Mg. Binding energies in other hosts, and the charge levels, are unchecked."], "members": [{"member": "vacancy", "r²SCAN": 1.72, "HSE06": 1.83, "dielectric-dependent r²SCAN hybrid": 1.81}, {"member": "Be", "note": "Its charge is −1 at the core and −2 in the perfect crystal.", "r²SCAN": 0.44, "HSE06": 0.43, "dielectric-dependent r²SCAN hybrid": 0.45}, {"member": "B", "note": "Its charge is −1 at the core and −1 in the perfect crystal.", "r²SCAN": 0.25, "HSE06": 0.26, "dielectric-dependent r²SCAN hybrid": 0.26}, {"member": "C", "r²SCAN": 0.64, "HSE06": 0.66, "dielectric-dependent r²SCAN hybrid": 0.66}, {"member": "N", "r²SCAN": 1.27, "HSE06": 1.27, "dielectric-dependent r²SCAN hybrid": 1.3}, {"member": "O", "r²SCAN": 1.65, "HSE06": 1.78, "dielectric-dependent r²SCAN hybrid": 1.73}, {"member": "Mg", "note": "Its charge is 0 at the core and −1 in the perfect crystal.", "r²SCAN": 0.99, "HSE06": 1.02, "dielectric-dependent r²SCAN hybrid": 0.99}, {"member": "Al", "note": "Its charge is −1 at the core and −1 in the perfect crystal.", "r²SCAN": 0.34, "HSE06": 0.35, "dielectric-dependent r²SCAN hybrid": 0.35}, {"member": "S", "note": "Its charge is 0 at the core and +1 in the perfect crystal.", "r²SCAN": 1.08, "HSE06": 1.07, "dielectric-dependent r²SCAN hybrid": 1.12}, {"member": "Ti", "r²SCAN": 1.01, "HSE06": 0.97, "dielectric-dependent r²SCAN hybrid": 0.97}, {"member": "V", "note": "Its charge is −1 at the core and −1 in the perfect crystal. Its record lists doubts.", "r²SCAN": 0.47, "HSE06": 0.53, "dielectric-dependent r²SCAN hybrid": 0.5}, {"member": "Cr", "note": "Its charge is −1 at the core and 0 in the perfect crystal.", "r²SCAN": 0.53, "HSE06": 0.62, "dielectric-dependent r²SCAN hybrid": 0.59}, {"member": "Mn", "note": "Its charge is −1 at the core and 0 in the perfect crystal.", "r²SCAN": 0.94, "HSE06": 1.12, "dielectric-dependent r²SCAN hybrid": 1.05}, {"member": "Fe", "note": "Its charge is −1 at the core and −1 in the perfect crystal.", "r²SCAN": 0.83, "HSE06": 0.85, "dielectric-dependent r²SCAN hybrid": 0.79}, {"member": "Co", "note": "Its charge is −1 at the core and −1 in the perfect crystal. Its record lists doubts.", "r²SCAN": 0.72, "HSE06": 0.99, "dielectric-dependent r²SCAN hybrid": 0.85}, {"member": "Ni", "note": "Its charge is 0 at the core and −1 in the perfect crystal.", "r²SCAN": 1.05, "HSE06": 1.18, "dielectric-dependent r²SCAN hybrid": 1.04}, {"member": "Cu", "note": "Its charge is −1 at the core and −1 in the perfect crystal.", "r²SCAN": 1.32, "HSE06": 1.47, "dielectric-dependent r²SCAN hybrid": 1.4}, {"member": "Zn", "note": "Its charge is 0 at the core and −1 in the perfect crystal.", "r²SCAN": 0.82, "HSE06": 0.88, "dielectric-dependent r²SCAN hybrid": 0.82}, {"member": "Ga", "note": "Its charge is −1 at the core and −1 in the perfect crystal.", "r²SCAN": 0.24, "HSE06": 0.27, "dielectric-dependent r²SCAN hybrid": 0.25}, {"member": "Ge", "r²SCAN": 0.06, "HSE06": 0.06, "dielectric-dependent r²SCAN hybrid": 0.06}, {"member": "As", "note": "Its charge is +1 at the core and +1 in the perfect crystal.", "r²SCAN": 0.11, "HSE06": 0.12, "dielectric-dependent r²SCAN hybrid": 0.12}, {"member": "Se", "note": "Its charge is 0 at the core and +1 in the perfect crystal.", "r²SCAN": 0.76, "HSE06": 0.74, "dielectric-dependent r²SCAN hybrid": 0.78}, {"member": "Zr", "r²SCAN": 1.14, "HSE06": 1.17, "dielectric-dependent r²SCAN hybrid": 1.17}, {"member": "Nb", "r²SCAN": 1.27, "HSE06": 1.27, "dielectric-dependent r²SCAN hybrid": 1.23}, {"member": "Mo", "note": "Its record lists doubts.", "r²SCAN": 0.45, "HSE06": 0.47, "dielectric-dependent r²SCAN hybrid": 0.36}, {"member": "Ru", "r²SCAN": 0.08, "HSE06": 0.19, "dielectric-dependent r²SCAN hybrid": 0.1}, {"member": "Rh", "note": "Its charge is −1 at the core and +1 in the perfect crystal.", "r²SCAN": 0.67, "HSE06": 0.8, "dielectric-dependent r²SCAN hybrid": 0.77}, {"member": "Pd", "r²SCAN": 1.19, "HSE06": 1.33, "dielectric-dependent r²SCAN hybrid": 1.26}, {"member": "Ag", "note": "Its charge is −1 at the core and 0 in the perfect crystal.", "r²SCAN": 1.35, "HSE06": 1.41, "dielectric-dependent r²SCAN hybrid": 1.37}, {"member": "Cd", "note": "Its charge is 0 at the core and −1 in the perfect crystal.", "r²SCAN": 1.16, "HSE06": 1.19, "dielectric-dependent r²SCAN hybrid": 1.16}, {"member": "In", "note": "Its charge is −1 at the core and −1 in the perfect crystal.", "r²SCAN": 0.5, "HSE06": 0.52, "dielectric-dependent r²SCAN hybrid": 0.52}, {"member": "Sn", "r²SCAN": 0.33, "HSE06": 0.33, "dielectric-dependent r²SCAN hybrid": 0.33}, {"member": "Sb", "note": "Its charge is +1 at the core and +1 in the perfect crystal.", "r²SCAN": 0.22, "HSE06": 0.2, "dielectric-dependent r²SCAN hybrid": 0.21}, {"member": "Te", "note": "Its charge is +1 at the core and +2 in the perfect crystal.", "r²SCAN": 0.55, "HSE06": 0.41, "dielectric-dependent r²SCAN hybrid": 0.52}, {"member": "Hf", "r²SCAN": 1.12, "HSE06": 1.09, "dielectric-dependent r²SCAN hybrid": 1.09}, {"member": "Ta", "note": "Its charge is +1 at the core and 0 in the perfect crystal.", "r²SCAN": 1.22, "HSE06": 1.27, "dielectric-dependent r²SCAN hybrid": 1.19}, {"member": "W", "r²SCAN": 0.48, "HSE06": 0.51, "dielectric-dependent r²SCAN hybrid": 0.4}, {"member": "Re", "note": "Its charge is −1 at the core and −1 in the perfect crystal.", "r²SCAN": 0.32, "HSE06": 0.46, "dielectric-dependent r²SCAN hybrid": 0.35}, {"member": "Ir", "note": "Its charge is −1 at the core and +1 in the perfect crystal.", "r²SCAN": 0.5, "HSE06": 0.63, "dielectric-dependent r²SCAN hybrid": 0.6}, {"member": "Pt", "r²SCAN": 1.05, "HSE06": 1.16, "dielectric-dependent r²SCAN hybrid": 1.1}, {"member": "Au", "note": "Its charge is −1 at the core and 0 in the perfect crystal. Its record lists doubts.", "r²SCAN": 1.4, "HSE06": 1.52, "dielectric-dependent r²SCAN hybrid": 1.44}, {"member": "Tl", "note": "Its charge is −1 at the core and −1 in the perfect crystal.", "r²SCAN": 0.52, "HSE06": 0.53, "dielectric-dependent r²SCAN hybrid": 0.53}, {"member": "Pb", "r²SCAN": 0.41, "HSE06": 0.41, "dielectric-dependent r²SCAN hybrid": 0.42}, {"member": "Bi", "note": "Its charge is +1 at the core and +1 in the perfect crystal.", "r²SCAN": 0.33, "HSE06": 0.32, "dielectric-dependent r²SCAN hybrid": 0.33}], "agreement": {"margin": 0.03, "all methods": {"on_each_member's_sign": {"agree": 44, "disagree": 0}, "on_each_pair's_order": {"agree": 858, "disagree": 22, "too_close_to_tell": 66}}, "HSE06 against r²SCAN": {"on_each_member's_sign": {"agree": 44, "disagree": 0}, "on_each_pair's_order": {"agree": 869, "disagree": 18, "too_close_to_tell": 59}, "mean_difference": 0.0491, "mean_absolute_difference_as_percent_of_the_mean_size": 8.1, "mean_absolute_difference_in_changes_between_members_as_percent_of_their_mean_size": 15.7}, "dielectric-dependent r²SCAN hybrid against r²SCAN": {"on_each_member's_sign": {"agree": 44, "disagree": 0}, "on_each_pair's_order": {"agree": 880, "disagree": 7, "too_close_to_tell": 59}, "mean_difference": 0.0191, "mean_absolute_difference_as_percent_of_the_mean_size": 4.9, "mean_absolute_difference_in_changes_between_members_as_percent_of_their_mean_size": 10.4}}}]}